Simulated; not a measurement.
{"formula": "BaCuBi", "space_group": "P6_3/mmc", "property": "orbital make-up of the electronic states", "method": {"name": "r²SCAN+rVV10, with Löwdin's projections of the states", "program": "our DFT code", "known_error": "In our tests on 61 crystals, our DFT code and VASP agreed within 0.05 eV on a centre and 1 point on a share nine times in ten, but another choice of orbitals often changes a share by 10 to 60% of itself, and typically moves a centre by 0.1 eV, or by 0.3 for an early metal's d and 0.7 for a metal's p."}, "notes": ["Our DFT code projects the states on free atoms' orbitals, made orthogonal by Löwdin's method, and our own script averages over energy, so counts and shares are approximate.", "A shell's centre is the mean energy of the middle 80% of its filled states, over all its element's atoms, and its marks are the means around their 10% and 90% points. Its count includes its share of the bonds, so a formally empty shell has one too.", "Energies are from the Fermi level, and states are counted down to −12 eV, or −17 for Ba 5p, Bi 6s and Bi 6p. A shell may have gaps between its marks, so its centre is a mean and needn't be a level. Weight in a distant band can pull a mark far out, and the centre too.", "Densities of states are of both spins, and are converged to about 5%, except beside narrow peaks and in dips. Those at the Fermi level are averaged over about 0.1 eV, so beside a steep edge they take in its tail.", "The rest of the states lies in shells that aren't named, such as most elements' outer s, or in no orbital, as between the atoms. Most metals' empty p shells aren't projected on, so their neighbours' counts and shares take in part of that weight.", "The empty d shell of Ba is projected on for the shares, and not for the counts.", "The d shell of Ba is wide enough to take in part of the neighbours' states, so its weight at the Fermi level can be too high.", "These states are calculated without spin–orbit coupling, which would split Ba 5p and Bi 6p."], "caution": "The crystal's structure or ground state is in some doubt; see the notes after the results.", "values": {"filled_shells": {"Ba 5p": {"electrons_per_atom": 6.0, "centre_eV": -14.24, "lower_mark_eV": -14.4, "upper_mark_eV": -13.8}, "Cu 3d": {"electrons_per_atom": 9.9, "centre_eV": -3.05, "lower_mark_eV": -3.6, "upper_mark_eV": -2.3}, "Bi 6s": {"electrons_per_atom": 1.8, "centre_eV": -11.07, "lower_mark_eV": -11.9, "upper_mark_eV": -9.1}, "Bi 6p": {"electrons_per_atom": 4.6, "centre_eV": -2.58, "lower_mark_eV": -4.6, "upper_mark_eV": -1.2}}, "states_at_the_fermi_level_per_eV_per_atom": 0.036, "mean_states_per_eV_per_atom_in_ranges_from_the_fermi_level": {"−1.5 to 0 eV": 0.36, "−0.3 to 0 eV": 0.021, "0 to 0.3 eV": 0.21, "0 to 1.5 eV": 0.48}, "shares_at_the_fermi_level_percent": {"Ba 5d": 70, "Bi 6p": 12, "Cu 3d": 3, "the rest": 15}, "states_at_the_fermi_level_per_eV_per_atom_of_its_element": {"Ba 5d": 0.075, "Cu 3d": 0.003, "Bi 6s": 0.0, "Bi 6p": 0.013}}, "structure": {"cell": {"a": 4.691, "c": 9.525}, "sites": [["Ba", "2a", 0, 0, 0], ["Cu", "2c", "1/3", "2/3", 0.25], ["Bi", "2d", "1/3", "2/3", 0.75]], "relaxed_in": "r²SCAN+rVV10", "starting_structure": "a measured one from the Crystallography Open Database"}, "ground_state": {"method": "r²SCAN+rVV10", "program": "our DFT code", "energy_above_hull_meV_per_atom": 62, "magnetic_order": "none"}, "notes_on_the_results": {"notes": ["Within 1.5 eV of the Fermi level the density of states, per eV and atom and averaged over about 0.1 eV, is highest (1.69) at −1.45 eV. It stays above half of that from −1.73 to −1.27 eV. Within 1.5 eV of the Fermi level it is lowest (0.019) at −0.10 eV.", "The remaining notes are on the crystal's structure and ground state.", "The ground state's bands, in r²SCAN+rVV10, touch or overlap only slightly, and that functional can close a real gap.", "Spin–orbit coupling takes the ground state's density of states at the Fermi level from 0.04 to 0.08 per eV per atom."]}, "run_times": {"this_property": ["Our DFT code, r²SCAN+rVV10 single point with density of states, 2 runs (6 atoms, 324 k-points, 1,792-point k-mesh for the density of states): 6 to 7 s each on 16 vCPUs (AMD EPYC).", "Of these, the runs added for the analysis of the shells used 96 vCPU-seconds.", "Of these, the runs added for the analysis of the Fermi level used 1.9 vCPU-minutes."]}}